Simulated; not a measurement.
{"formula": "Zn3BeS4", "space_group": "I-42m", "property": "point defect", "of": {"defect": "Er on Zn's site", "site": ["Zn", "2a", 0, 0, 0]}, "method": {"name": "HSE06 supercell at one k-point, with the atoms held where r²SCAN left them after a search in PBEsol, and corrected for its size, with the 4f electrons of Er held in the core, as many as Er³⁺ has", "program": "VASP 6.6.1, with our DFT code for the band gap and the permittivities, and pydefect 0.10.1 for the correction", "known_error": "This sort of defect wasn't checked systematically, but donors' levels deeper than 0.1 eV were 0.3 eV from measured ones on average, and anion vacancies' 0.5 eV; any level at which the 4f shell of Er gains or loses an electron is missing, and so is any charge that needs one."}, "notes": ["VASP then ran HSE06 on six of the defect's structures and on the perfect cell, with the atoms held. Those are the states that were stable in r²SCAN or might become so, and the hybrid hasn't tested any other charge. The valence-band top is the perfect cell's highest level, moved by r²SCAN's step from its k-point to the true top, and the gap of 4.0 eV is HSE06's by our DFT code.", "The remaining notes are on the crystal's structure and ground state.", "The gap in r²SCAN is typically 20 to 30% too narrow, by our tests."], "caution": "Some of these results are doubtful; see the notes after them.", "values": {"stable_charges": null, "transition_levels": null}, "structure": {"cell": {"a": 5.262, "c": 10.485}, "sites": [["Zn", "2a", 0, 0, 0], ["Zn", "4d", 0, 0.5, 0.25], ["Be", "2b", 0, 0, 0.5], ["S", "8i", 0.2329, 0.2329, 0.382]], "relaxed_in": "r²SCAN", "starting_structure": "a calculated one from the Alexandria database"}, "ground_state": {"method": "r²SCAN", "program": "our DFT code", "energy_above_hull_meV_per_atom": 12, "magnetic_order": "none"}, "notes_on_the_results": {"notes": ["Charges from +1 to −3 were calculated, in a supercell of 48 atoms whose images lie 9.8 Å apart. There, at one mean-value k-point, away from Γ, VASP relaxed 16 defect structures with PBEsol, and then, with r²SCAN, the best at each charge that the defect held. A relaxation stops, often at its first step in the second functional, once it is predicted to gain under 4 meV more in the first or 8 meV in the second, and that gain is counted. One that runs out of steps may have up to 50 meV left. The size correction (after Kumagai and Oba) uses a static permittivity of 8.2 to 8.3 by axis. Of two sites it is on the one that is lowest at a charge of +1, by 0.18 eV in PBEsol. Its other charges were started only there, and on another site its levels may differ.", "Its levels in HSE06 aren't settled, since not every run finished soundly.", "Counting from the valence-band top, the study from r²SCAN's energies, in the same gap, has (+1/0) at 3.35 eV; (0/−1) unsettled at 3.52 eV. That study's energy at a charge of 0 isn't plain r²SCAN's, whose self-interaction tends to spread a carrier. The trapped electron's energy is taken from its orbital, as calculated in the same structure without that carrier.", "These further numbers aren't settled. By HSE06's own states, at +1, 0, −1, −2 and −3, (+1/−1) lies 0.51 eV below the conduction-band bottom, and the metastable (+1/0) lies 0.41 eV below the conduction-band bottom."]}, "run_times": {"this_property": ["Our DFT code, r²SCAN single point (8 atoms, 75 k-points): 5 s on 4 vCPUs (AMD EPYC).", "Our DFT code, HSE06 single point with band energies (8 atoms, 32 k-points, bands at 1 k-point): 16 s on 16 vCPUs (AMD EPYC).", "Our DFT code, r²SCAN single point with band energies (8 atoms, 147 k-points, bands at 4 k-points): 6 s on 4 vCPUs (AMD EPYC).", "Our DFT code, r²SCAN DFPT Γ-point phonons, permittivity and Born charges with their ground state (8 atoms, 75 k-points, further k-points of its own for the field's response): 39 s on 4 vCPUs (AMD EPYC).", "pydefect, finite-size charge corrections, 26 runs: 1 to 4 s each on 4 vCPUs (AMD EPYC), summing to 70 s.", "Its runs, timed or not, include those on the perfect crystal, and the semilocal search for the defect's structures."]}}